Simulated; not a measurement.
{"formula": "Rb2FePu3O12", "space_group": "C2/m", "property": "orbital make-up of the electronic states", "method": {"name": "r²SCAN+U (U = 2.5 eV on Fe and 1 eV on Pu), with Löwdin's projections of the states", "program": "dft", "known_error": "We haven't tested it with a U on an f shell, and without a U another choice of orbitals often changes a share by 10 to 60% of itself, and typically moves a centre by 0.1 eV, or by 0.3 for an early metal's d and 0.7 for a metal's p."}, "notes": ["The DFT code projects the states on free atoms' orbitals, made orthogonal by Löwdin's method, and our own script averages over energy, so counts and shares are approximate.", "A shell's centre is the mean energy of the middle 80% of its filled states, over all its element's atoms, and its marks are the means around their 10% and 90% points. Its count includes its share of the bonds, so a formally empty shell has one too.", "What a shell has below the lowest energy that is counted, as in the 2s bands of N, O and F, is left out, so its count can be short.", "Energies are from the valence-band top, and states are counted down to −12 eV, or −17 for Rb 4p. A shell may have gaps between its marks, so its centre is a mean and needn't be a level. Weight in a distant band can pull a mark far out, and the centre too.", "The U lowers the filled states of the shell that it acts on and raises the empty ones, so these figures depend on its size.", "In reality the 5f states of Pu are much changed by spin–orbit coupling and by correlation, which are left out, so their figures are only a rough guide.", "The shares of the highest filled and the lowest empty state are means over any states that are degenerate with them. Those within 0.3 eV can differ, since a flatter band nearby can outweigh that state.", "The rest of the states lies in shells that aren't named, such as most elements' outer s, or in no orbital, as between the atoms. Most metals' empty p shells aren't projected on, so their neighbours' counts and shares take in part of that weight.", "The d shell of Pu is wide enough to take in part of the neighbours' states, so its weight in the filled states can be too high.", "These states are calculated without spin–orbit coupling, which would split Rb 4p.", "The remaining notes are on the crystal's structure and ground state.", "In our tests on oxides, the gap in r²SCAN with a U missed measured ones by 0.5 eV on average, and was about as often too wide as too narrow.", "With spin–orbit coupling a gap in r²SCAN+U is usually too narrow, so it needn't be nearer the real one than the gap without.", "r²SCAN+U can choose the wrong magnetic order, or give one to a crystal that really has none.", "With a U, an order of the d orbitals can distort a crystal far more than it really does."], "caution": "The crystal's structure or ground state is in some doubt; see the notes after the results.", "structure": {"cell": {"a": 12.564, "b": 7.868, "c": 7.3, "beta": 120.85}, "sites": [["Rb", "4i", 0.3772, 0, 0.6576], ["Fe", "2a", 0, 0, 0], ["Pu", "2c", 0, 0, 0.5], ["Pu", "4e", 0.25, 0.25, 0], ["O", "4i", 0.0643, 0, 0.318], ["O", "4i", 0.3202, 0, 0.0454], ["O", "8j", 0.12, 0.1806, 0.0529], ["O", "8j", 0.1421, 0.2066, 0.6957]], "relaxed_in": "r²SCAN+U (U = 2.5 eV on Fe and 1 eV on Pu)", "starting_structure": "a calculated one from the Alexandria database"}, "values": {"filled_shells": {"Rb 4p": {"electrons_per_atom": 6.0, "centre_eV": -9.84, "lower_mark_eV": -9.9, "upper_mark_eV": -9.8}, "Fe 3d": {"electrons_per_atom": 5.5, "centre_eV": -6.11, "lower_mark_eV": -7.1, "upper_mark_eV": -2.3}, "Pu 6d": {"electrons_per_atom": 1.6, "centre_eV": -3.67, "lower_mark_eV": -4.9, "upper_mark_eV": -2.3}, "Pu 5f": {"electrons_per_atom": 4.8, "centre_eV": -2.04, "lower_mark_eV": -3.6, "upper_mark_eV": -0.5}, "O 2p": {"electrons_per_atom": 4.5, "centre_eV": -2.66, "lower_mark_eV": -4.5, "upper_mark_eV": -0.9}}, "shares_within_0.3_eV_of_the_valence_band_top_percent": {"Pu 5f": 62, "O 2p": 33, "Fe 3d": 1, "the rest": 3}, "shares_within_0.3_eV_of_the_conduction_band_bottom_percent": {"Pu 5f": 76, "O 2p": 19, "Pu 6d": 1, "the rest": 4}, "shares_of_the_highest_filled_state_percent": {"Pu 5f": 55, "O 2p": 41, "Pu 6d": 1, "the rest": 3}, "shares_of_the_lowest_empty_state_percent": {"Pu 5f": 77, "O 2p": 15, "the rest": 8}, "other_spins_edge_below_the_valence_band_top_eV": 0.41, "other_spins_edge_above_the_conduction_band_bottom_eV": 0.35, "top_and_bottom_have_opposite_spins": false}, "ground_state": {"method": "r²SCAN+U", "program": "dft", "energy_above_hull_meV_per_atom": 101, "magnetic_order": "ferromagnetic"}, "notes_on_the_results": {"notes": ["The highest energy at which Rb 4p holds most of the states is −9.75 eV, and the next band begins 2.40 eV above that.", "The remaining notes are on the crystal's structure and ground state.", "The crystal's relaxation began in space group R-3m with 18 atoms in the primitive cell, and didn't keep that symmetry.", "The ground state's moments on plutonium are the spins alone, without the orbital moments that spin–orbit coupling brings. The real moments on plutonium, and their order, may be quite different, or they may vanish.", "The electrons with a U may settle in several states, and this is the lowest that a search found in this cell."]}, "run_times": {"this_property": ["r²SCAN+U single point with density of states (18 atoms, 4×4×4 k-mesh, 9×9×9 k-mesh for the density of states, spin-polarised): 2.4 min on 16 vCPUs (Intel Xeon)."]}}